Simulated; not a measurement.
{"formula": "CoNiZn4", "space_group": "Cmmm", "property": "relaxed structure and formation energy", "method": {"name": "r²SCAN", "program": "dft", "known_error": "On magnetic metals in our tests, it missed measured formation enthalpies by 0.08 eV per atom and volumes by 2% on average. Its competing phases and elements may have used any of our builds. Put on one zero, their energies agreed within 0.13 meV per atom in nine of ten, but about one magnetic run in fifty ended in another state."}, "notes": ["A learned potential took the relaxation's first steps, and DFT finished it. No distortion of lower symmetry was looked for, except any that an order of spins or orbitals brings, so the crystal may be unstable against one.", "The hull is built from a list of measured and predicted phases of these elements, in the same method. Most of those were relaxed by a learned potential and then loosely by DFT, which in a few left the potential's cell as it was.", "In our tests the cohesive energies of 22 transition metals missed by 0.4 eV per atom on average, and a compound carries its elements' errors in proportion.", "The states at the Fermi level are averaged over about 0.1 eV.", "A label such as Zn1 counts that element's sites, in the structure's order.", "The formation energy is relative to ferromagnetic fcc Co (lower in r²SCAN than its usual form), ferromagnetic fcc Ni and hcp Zn.", "Our list of phases has no other structure of this formula, so none was compared.", "r²SCAN puts the magnetic metals Cr, Fe and Co too low in energy beside many of their compounds, so one that has been made can seem unstable, most of all where that element is among its competing phases. In our tests, the formation energies of CoSb, Co₂P, Zr₂Co, HfCo₂, FeGe, FeSi and Cr₃Si lay about 0.1 to 0.2 eV per atom above measured ones, but those of Pt's alloys with Cr or Fe (CrPt₃, FePt, FePt₃ and Fe₃Pt) lay about as far below."], "caution": "Some of these results are doubtful; see the notes after them.", "values": {"formation_energy_eV_per_atom": -0.057, "energy_above_hull_meV_per_atom": 101, "cohesive_energy_eV_per_atom": 2.6, "band_gap_eV": 0.0, "states_at_fermi_level_per_eV_per_atom": 0.42, "unenhanced_sommerfeld_coefficient_mJ_per_K2_per_mol_of_atoms": 1.0, "density_g_per_cm3": 7.2, "volume_Å3_per_atom": 14.58, "magnetic_order": "antiferromagnetic", "kind_of_order_is_decided_in_this_method": false, "net_moment_μB_per_formula_unit": 0.0, "dimensions_of_bonding": 3, "is_polar": false, "nearest_neighbours_Å": {"Co–Zn": 2.43, "Ni–Zn": 2.43}, "neighbours": {"Co": "8 Zn at 2.43 Å and 2 Ni at 2.59 Å", "Ni": "8 Zn at 2.43 Å and 2 Co at 2.59 Å", "Zn1": "2 Co at 2.43 Å, 2 Ni at 2.43 Å and 6 Zn (2 at 2.59 and 4 at 2.91 Å)", "Zn2": "2 Co at 2.43 Å, 2 Ni at 2.43 Å and 6 Zn (1 at 2.57, 1 at 2.61 and 4 at 2.91 Å)"}, "lowest_mixture_of_other_formulas": [{"formula": "Ni16Zn53", "space_group": "Cmce", "share_of_atoms": 0.719, "formation_energy_eV_per_atom": -0.201, "structure_is_from": "the Materials Project"}, {"formula": "Co2Zn3", "space_group": "P4_132", "share_of_atoms": 0.191, "formation_energy_eV_per_atom": -0.069, "structure_is_from": "our own calculations"}, {"formula": "Co", "share_of_atoms": 0.09}], "energy_above_that_mixture_meV_per_atom": 101}, "structure": {"cell": {"a": 5.177, "b": 8.217, "c": 4.113}, "sites": [["Co", "2a", 0, 0, 0], ["Ni", "2b", 0.5, 0, 0], ["Zn", "4e", 0.25, 0.25, 0], ["Zn", "4h", 0.2484, 0, 0.5]], "relaxed_in": "r²SCAN", "before_relaxation": {"source": "a calculated one from the Alexandria database", "space_group": "Cmmm", "cell": {"a": 5.304, "b": 8.284, "c": 4.137}, "sites": [["Co", "2a", 0, 0, 0], ["Ni", "2b", 0.5, 0, 0], ["Zn", "4e", 0.25, 0.25, 0], ["Zn", "4h", 0.2462, 0, 0.5]]}}, "notes_on_the_results": {"notes": ["The magnetic order is undecided, since the lowest states are too close to rank with confidence. Only some starts reach its moments, and DFT often gives such a metal moments that the real one lacks, so this one's may not be real."]}, "run_times": {"relaxation_and_ground_state": ["The learned potential PET-OMat, first guess at the structure, which DFT may not use (6 atoms): 7 s on 4 vCPUs (AMD EPYC).", "r²SCAN single point, 8 runs (6 atoms): from 8 s (96 k-points, spin-polarised) to 19 s (512 k-points, spin-polarised, light settings) on 4 vCPUs (AMD EPYC), summing to 1.8 min.", "r²SCAN single point, 6 runs (12 atoms, spin-polarised): from 10 s (256 k-points, light settings) to 31 s (480 k-points) on 16 vCPUs (AMD EPYC), summing to 1.7 min.", "r²SCAN relaxation, 6 runs: from 7 s (6 atoms, 420 k-points, spin-polarised, 5 steps) to 2.6 min (12 atoms, 480 k-points, spin-polarised, 15 steps) on 16 vCPUs (AMD EPYC), summing to 3.5 min.", "r²SCAN single point with band energies (12 atoms, 480 k-points, bands at 375 k-points, spin-polarised): 60 s on 16 vCPUs (AMD EPYC).", "Together these used 1.8 vCPU-hours."]}}